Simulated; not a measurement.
{"formula": "Ni2UO2(PO4)2", "space_group": "C2/m", "property": "orbital make-up of the electronic states", "method": {"name": "r²SCAN+U (U = 2.4 eV on Ni and 1 eV on uranium), with Löwdin's projections of the states", "program": "dft", "known_error": "We haven't tested it with a U on an f shell, and without a U another choice of orbitals often changes a share by 10 to 60% of itself, and typically moves a centre by 0.1 eV, or by 0.3 for an early metal's d and 0.7 for a metal's p."}, "notes": ["The DFT code projects the states on free atoms' orbitals, made orthogonal by Löwdin's method, and our own script averages over energy, so counts and shares are approximate.", "A shell's centre is the mean energy of the middle 80% of its filled states, over all its element's atoms, and its marks are the means around their 10% and 90% points. Its count includes its share of the bonds, so a formally empty shell has one too.", "What a shell has below the lowest energy that is counted, as in the 2s bands of N, O and F, is left out, so its count can be short.", "Energies are from the valence-band top, and states are counted down to −12 eV. A shell may have gaps between its marks, so its centre is a mean and needn't be a level. Weight in a distant band can pull a mark far out, and the centre too.", "The U lowers the filled states of the shell that it acts on and raises the empty ones, so these figures depend on its size.", "In reality the 5f states of U are much changed by spin–orbit coupling and by correlation, which are left out, so their figures are only a rough guide.", "The shares of the highest filled and the lowest empty state are means over any states that are degenerate with them. Those within 0.3 eV can differ, since a flatter band nearby can outweigh that state.", "The rest of the states lies in shells that aren't named, such as most elements' outer s, or in no orbital, as between the atoms. Most metals' empty p shells aren't projected on, so their neighbours' counts and shares take in part of that weight.", "The d shell of U is wide enough to take in part of the neighbours' states, so its weight in the filled states can be too high.", "The remaining notes are on the crystal's structure and ground state.", "In our tests on oxides of divalent Mn or Ni, the gap in r²SCAN with a U was mostly too narrow, by up to 1.8 eV.", "With spin–orbit coupling a gap in r²SCAN+U is usually too narrow, so it needn't be nearer the real one than the gap without.", "r²SCAN+U can choose the wrong magnetic order, or give one to a crystal that really has none."], "values": {"filled_shells": {"Ni 3d": {"electrons_per_atom": 8.2, "centre_eV": -2.6, "lower_mark_eV": -5.2, "upper_mark_eV": -1.0}, "U 6d": {"electrons_per_atom": 1.7, "centre_eV": -4.17, "lower_mark_eV": -7.0, "upper_mark_eV": -2.0}, "U 5f": {"electrons_per_atom": 2.4, "centre_eV": -2.46, "lower_mark_eV": -4.8, "upper_mark_eV": -0.9}, "P 3p": {"electrons_per_atom": 1.0, "centre_eV": -5.34, "lower_mark_eV": -6.6, "upper_mark_eV": -2.5}, "O 2p": {"electrons_per_atom": 4.9, "centre_eV": -3.08, "lower_mark_eV": -6.4, "upper_mark_eV": -0.8}}, "shares_within_0.3_eV_of_the_valence_band_top_percent": {"O 2p": 74, "Ni 3d": 22, "U 5f": 2, "the rest": 2}, "shares_within_0.3_eV_of_the_conduction_band_bottom_percent": {"U 5f": 95, "O 2p": 3, "the rest": 1}, "shares_of_the_highest_filled_state_percent": {"O 2p": 79, "Ni 3d": 18, "U 5f": 1, "the rest": 2}, "shares_of_the_lowest_empty_state_percent": {"U 5f": 99, "the rest": 1}}, "structure": {"cell": {"a": 13.77, "b": 5.634, "c": 5.116, "beta": 109.54}, "sites": [["Ni", "4e", 0.25, 0.25, 0], ["U", "2a", 0, 0, 0], ["P", "4i", 0.3672, 0, 0.6072], ["O", "4i", 0.1259, 0, 0.9283], ["O", "4i", 0.2867, 0, 0.7555], ["O", "4i", 0.3167, 0, 0.2912], ["O", "8j", 0.0646, 0.2782, 0.3078]], "relaxed_in": "r²SCAN+U (U = 2.4 eV on Ni and 1 eV on uranium)", "starting_structure": "a guess, made by putting other elements into another crystal's structure, and relaxing or resizing it with learned potentials"}, "ground_state": {"method": "r²SCAN+U", "program": "dft", "energy_above_hull_meV_per_atom": 0, "magnetic_order": "antiferromagnetic"}, "run_times": {"this_property": ["r²SCAN+U single point with density of states (30 atoms, 75 k-points, 726-point k-mesh for the density of states, spin-polarised): 11 min on 16 vCPUs (Intel Xeon)."]}}